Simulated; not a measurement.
{"formula": "Sc6NiIr5", "space_group": "Cmmm", "property": "electric field gradients and quadrupole couplings", "method": {"name": "r²SCAN", "program": "our DFT code", "known_error": "In our tests on 74 crystals, none a known magnet or with a U, 83 quadrupole couplings lay typically 10% from the measured ones, but small ones can be far off, and in four salts with nearly degenerate d orbitals Fe's Mössbauer splittings were mostly 1.6 to 3 times too large."}, "notes": ["The gradients are for atoms at rest. Vzz is the tensor's principal value of largest size. A coupling is the size of eQVzz/h, for the isotope's tabulated quadrupole moment Q (Stone, IAEA, INDC(NDS)-0833, 2021). A site's number counts its element's sites in the structure's order. The gradients are calculated with harder PAW data than usual, which can change the gradients at elements other than Ir by about a tenth.", "Spin–orbit coupling is left out, which can move the gradients at and beside Ir. In our tests it moved some heavy elements' by next to nothing, and Bi's in Bi₂Se₃ by over half.", "The gradients are those of the magnetic state, whose order, uneven filling of the orbitals or slight distortion can give a site a gradient or an asymmetry that the structure's symmetry forbids. Where it makes a site's atoms differ, the largest is given. An NQR line leaves out the hyperfine field of that order, which would split it."], "caution": "Some of these results are doubtful; see the notes after them.", "values": {"sites": {"Sc1": {"Vzz_1e21_V_per_m2": 1.3, "asymmetry": 0.98, "isotope": "45Sc", "quadrupole_coupling_size_MHz": 6.89, "highest_NQR_line_MHz": 1.32}, "Sc2": {"Vzz_1e21_V_per_m2": 0.89, "asymmetry": 0.58, "isotope": "45Sc", "quadrupole_coupling_size_MHz": 4.73, "highest_NQR_line_MHz": 0.978}, "Ni": {"Vzz_1e21_V_per_m2": null}}}, "structure": {"cell": {"a": 4.541, "b": 13.624, "c": 6.379}, "sites": [["Sc", "4k", 0, 0, 0.2471], ["Sc", "8n", 0, 0.3343, 0.248], ["Ni", "2b", 0.5, 0, 0], ["Ir", "2c", 0.5, 0, 0.5], ["Ir", "4i", 0, 0.1658, 0], ["Ir", "4j", 0, 0.1669, 0.5]], "relaxed_in": "r²SCAN", "starting_structure": "a calculated one from the Alexandria database"}, "ground_state": {"method": "r²SCAN", "program": "our DFT code", "energy_above_hull_meV_per_atom": 4, "magnetic_order": "antiferromagnetic", "kind_of_order_is_decided_in_this_method": false}, "notes_on_the_results": {"notes": ["In 10²¹ V/m², Vzz comes out as +0.3 (asymmetry 0.04) at Ni. That isn't given as a value, since it changes much with the k-points.", "At Ir2, a coarser mesh of k-points changes the gradient by 17%.", "At Ir3, a coarser mesh of k-points changes the gradient by 13%.", "By Löwdin's projections, Ir1's d orbitals hold 8.14 electrons, and dxy + dx²−y² − (dxz + dyz)/2 − dz² is +0.02, with z along the axis of Vzz; Ir2's d orbitals hold 8.14 electrons, and dxy + dx²−y² − (dxz + dyz)/2 − dz² is +0.05, with z along the axis of Vzz; Ir3's d orbitals hold 8.11 electrons, and dxy + dx²−y² − (dxz + dyz)/2 − dz² is +0.01, with z along the axis of Vzz. These counts move charge from anions to cations, so they compare only between sites with like neighbours, and to about 0.03 electron. A positive imbalance makes Vzz more positive, but uneven p orbitals, which aren't counted, often outweigh it.", "The gradient at Ir1, Ir2 and Ir3 is less sure than the known error says. In our repeats of gradients over 0.3 × 10²¹ V/m² that passed our other checks, our DFT code's and VASP's sizes differed by over a quarter at 17 of 48 sites of Ni and 12 of 44 of Ir, against 4% of all others.", "At Sc1 and Sc2, a coarser mesh of k-points may change the gradient by up to a quarter, or by 0.04 × 10²¹ V/m² where it is small.", "Where the asymmetry is near 1, Vzz's sign and axis say little.", "The remaining notes are on the crystal's structure and ground state.", "The magnetic order is undecided, since the lowest states are too close to rank with confidence. Only some starts reach its moments, and DFT often gives such a metal moments that the real one lacks, so this one's may not be real."]}, "run_times": {"this_property": ["Our DFT code, r²SCAN single point with electric field gradients, 2 runs (24 atoms, spin-polarised, 800 eV cutoff): 12 min (216 k-points) and 89 min (480 k-points) on 16 vCPUs (Intel Xeon).", "Our DFT code, r²SCAN single point (24 atoms, 216 k-points, spin-polarised): 54 s on 16 vCPUs (AMD EPYC).", "Together these used 27 vCPU-hours."]}}